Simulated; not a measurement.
{"formula": "TlRuCl6", "space_group": "C2/c", "property": "effective masses", "method": {"name": "r²SCAN+rVV10 without spin–orbit coupling or phonons, as the bare bands' conductivity masses, averaged over each edge's carriers at 300 K", "program": "The DFT code and BoltzTraP2 26.3.1", "known_error": "We have no test on magnets, whose masses depend strongly on the functional."}, "notes": ["A carrier's mass is the harmonic mean over directions.", "The distance to the next band is the least at one k-point, among the states within 0.1 eV of the edge.", "Spin–orbit coupling on its heavy atoms can change the masses markedly.", "The moments are held in their order, which a real crystal may have lost at 300 K. Another order, even of nearly the same energy, can halve or double a heavy mass.", "The remaining notes are on the crystal's structure and ground state.", "Without a U, the gap in r²SCAN+rVV10 of a compound with moments on an open d shell can be several times too narrow.", "The magnetic orders were compared without spin–orbit coupling, which is strong on Ru, and can change which is lowest.", "r²SCAN+rVV10 can choose the wrong magnetic order, or give one to a crystal that really has none."], "caution": "Some of these results are doubtful; see the notes after them.", "values": {"electron_mass_mₑ": 2.9, "electron_masses_by_direction_mₑ": {"along c": 1.6, "along b": 2.5, "normal to the bc plane": 30}, "electron_density_of_states_mass_mₑ": 8.9, "effective_density_of_conduction_states_at_300_K_per_cm3": 6.6e+20, "distance_to_the_next_conduction_band_of_its_spin_eV": 0.0, "hole_mass_mₑ": 0.76, "hole_masses_by_direction_mₑ": {"at 9° from [10−1]": 0.62, "along b": 0.68, "at 4° from [101]": 1.1}, "hole_density_of_states_mass_mₑ": 0.69, "effective_density_of_valence_states_at_300_K_per_cm3": 1.4e+19, "distance_to_the_next_valence_band_of_its_spin_eV": 0.23}, "structure": {"cell": {"a": 9.68, "b": 8.105, "c": 10.51, "beta": 93.48}, "sites": [["Tl", "4e", 0, 0.5132, 0.25], ["Ru", "4c", 0.25, 0.25, 0], ["Cl", "8f", 0.0332, 0.1748, 0.9207], ["Cl", "8f", 0.1862, 0.2082, 0.2065], ["Cl", "8f", 0.1827, 0.4766, 0.5067]], "relaxed_in": "r²SCAN+rVV10", "starting_structure": "a calculated one from the Alexandria database"}, "ground_state": {"method": "r²SCAN+rVV10", "program": "dft", "energy_above_hull_meV_per_atom": 22, "magnetic_order": "antiferromagnetic"}, "notes_on_the_results": {"notes": ["The gap of these bands, 0.26 eV, is well under HSE06's, 0.64, so their edges may be other states than the real ones, or have other shapes.", "The magnetic cell is twice as large as the crystal's primitive cell. That folds the bands, so the next band can be the same one, brought from another wavevector.", "The remaining notes are on the crystal's structure and ground state.", "The ground state's band edges weren't searched for again with spin–orbit coupling, so its gap with that may be too wide."]}, "run_times": {"this_property": ["r²SCAN+rVV10 single point with band energies, 8 runs (32 atoms, 48 k-points, spin-polarised): from 75 s (bands at 24 k-points) to 4.5 min (bands at 160 k-points) on 16 vCPUs, summing to 23 min.", "BoltzTraP2, band interpolation and Boltzmann transport (32 atoms, 16 bands, 485 irreducible k-points): 14 s on 4 vCPUs (Intel Xeon).", "Together these used 6.0 vCPU-hours."]}}